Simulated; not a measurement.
{"reaction": "Ti(NMe2)4(NCMe) → Ti(NMe2)4 + MeCN", "what": "Loss of NCMe from (acetonitrile)tetrakis(dimethylamido)titanium as a neutral molecule, in the gas", "ligands": {"NMe2": "dimethylamido", "NCMe": "acetonitrile"}, "about": "Each species is calculated as one uncharged molecule in vacuum, in its lowest form found, whatever its form in a real solid, liquid or vapour. Molecules are chosen to fill series, and some have never been made.", "series": ["Loss of NCMe from M(NMe2)4(NCMe) as a neutral molecule, in the gas", "Loss of L from Ti(NMe2)4L as a neutral molecule, in the gas", "Loss of NCMe from Ti(NCMe)Z4 as a neutral molecule, in the gas"], "method": {"program": "The DFT code, in Gaussian basis sets, with all electrons and scalar relativity (X2C).", "structures": "Shapes, conformers and spins were searched with the learned potential OrbMol-v2. The lowest few of each spin were then relaxed in PBE0-D3(BJ), which also gave the harmonic vibrations. That used x2c-TZVPPall on C and H, and the energies' basis on other atoms.", "energies": "Single points on those structures, each with a search for lower electronic states, in x2c-TZVPPall (quadruple zeta from K on) with added diffuse functions, and with no counterpoise correction. Open shells are unrestricted, and so is a singlet where that lowers it. Each species has the spin that is lowest in ωB97M-V, which is the main method. ωB97M(2) is a double hybrid.", "CCSD(T)": "On restricted Hartree–Fock orbitals, in x2c-TZVPPall, plus MP2's change on going to x2c-QZVPPall with added diffuse functions. Hf to Hg instead have cc-pwCVTZ-PP and cc-pwCVQZ-PP, with core potentials. The valence is correlated, with any shells just under it, and the rest is frozen. It isn't extrapolated to a complete basis.", "thermal_terms": "An ideal gas at 1 bar, of rigid rotors with PBE0-D3(BJ)'s unscaled harmonic vibrations. The entropy of modes under about 100 cm⁻¹ is damped by Grimme's formula. Only one conformer counts, so entropies and free energies of floppy molecules are rough. All the methods share these terms, and the spin–orbit shift.", "charges_and_bond_orders": "Intrinsic charges and spin populations come from the DFT code's own form of intrinsic atomic orbitals, and bond orders are Wiberg–Mayer indices in similar orbitals.", "spin_orbit_coupling": "Only degenerate radicals' first-order lowering is counted, from their PBE0 orbitals, or for a free atom from the DFT code's built-in PBE atom."}, "check_against_measurements": "This reaction counts as unchecked, as the check had too few cases like it. On 25 measured binding enthalpies of neutral ligands (mostly CO on transition metals, and amines and ethers on group 13), ωB97M-V is off by a mean of 13 kJ/mol (12%), and misses the marks that were set beforehand.", "check_of_the_search": "Of 139 random reactions that were searched again, with 2.5 times the effort and other random starts, 0 of 263 species and 2 of 32 saddles came out over 4 kJ/mol lower. The largest fall in a barrier was 41 kJ/mol (13%). The reaction enthalpies moved by a mean of 0.1 kJ/mol (0.04%). That leaves out 1 whose repeat hadn't ended.", "products_less_reactants": {"enthalpy_at_298_K_kJ_per_mol": {"ωB97M-V": 19.6, "PBE0-D3(BJ)": 20.4, "r²SCAN-D4": 19.0, "ωB97M(2)": 18.9, "CCSD(T)": 20.6}, "agreement": "The 5 values agree on its sign. They span 2 kJ/mol, or 8% of ωB97M-V's.", "its_parts_kJ_per_mol": {"ωB97M-V electronic energy": 25.4, "spin–orbit shift": 0.0, "PBE0-D3(BJ) zero-point energy": -4.7, "heating to 298 K": -1.1}, "PBE0-D3(BJ)_entropy_at_298_K_J_per_mol_K": 141, "ωB97M-V_Gibbs_energy_at_1_bar_kJ_per_mol": {"298 K": -23, "500 K": -53, "700 K": -84}, "D3(BJ)_dispersion's_part_of_PBE0's_value_kJ_per_mol": 19.7}, "the_broken_bond_in_PBE0-D3(BJ)": {"ligand": "NCMe", "binds": "not bonded to the centre", "distances_Å": {"Ti–N": 4.673}, "bond_order": 0.0, "ligand's_intrinsic_charge_e": -0.02, "ligand's_Bader_charge_e": -0.02, "electronic_energy_to_part_the_unrelaxed_fragments_kJ_per_mol": 29, "their_relaxation_afterwards_kJ_per_mol": {"the rest": -3, "the ligand": 0}}, "ceilings_on_the_rate": {"method": "A rough ceiling, as no path was searched: the equilibrium constant, times the rate at which the two products would rejoin if every collision of hard spheres 5 Å across did so, and at most kT/h. A barrier to rejoining, a change of spin or the need to line up makes the real rate lower, perhaps by powers of ten. It's the forward rate alone, in the high-pressure limit, so a small molecule at a reactor's pressure can be far slower, and a surface far faster. The rates aren't checked against measurements, and an error of 10 kJ/mol changes one 8-fold at 300 °C. The methods share their entropies, whose error can be tenfold too, and isn't in the spread.", "200 °C": "In every method it's at the cap that kT/h sets, 10^13.0 per s, so the energies don't limit it.", "300 °C": "In every method it's at the cap that kT/h sets, 10^13.1 per s, so the energies don't limit it.", "400 °C": "In every method it's at the cap that kT/h sets, 10^13.1 per s, so the energies don't limit it."}, "species": [{"species": "Ti(NMe2)4(NCMe)", "name": "(acetonitrile)tetrakis(dimethylamido)titanium", "formula": "C10H27N5Ti", "spin": "singlet", "starts_relaxed": {"by the learned potential": 64, "by DFT, until clearly higher": 4}, "in_PBE0-D3(BJ)": {"bonds_to_the_centre": [{"ligand": "NMe2", "count": 1, "distances_Å": {"Ti–N": 1.886}, "bond_order": 1.0, "relaxed_force_constant_N_per_m": 310, "ligand's_intrinsic_charge_e": -0.3}, {"ligand": "NMe2", "count": 1, "distances_Å": {"Ti–N": 1.931}, "bond_order": 0.86, "relaxed_force_constant_N_per_m": 259, "ligand's_intrinsic_charge_e": -0.38}, {"ligand": "NMe2", "count": 2, "distances_Å": {"Ti–N": 1.902}, "bond_order": 0.97, "relaxed_force_constant_N_per_m": 301, "ligand's_intrinsic_charge_e": -0.32}, {"ligand": "NCMe", "count": 1, "binds": "not bonded to the centre", "distances_Å": {"Ti–N": 4.673}, "bond_order": 0.0, "ligand's_intrinsic_charge_e": -0.02}], "angles_degrees": {"N–Ti–N": [106, 107, 109, 110, 111, 114]}, "centre's_charge_e": {"intrinsic": 1.32, "Bader": 2.12}, "dipole_moment_D": 3.29, "highest_filled_level_eV": -5.85, "orbital_gap_eV": 5.35, "zero_point_energy_kJ_per_mol": 979.3, "entropy_at_298_K_J_per_mol_K": 708, "strongest_harmonic_infrared_bands_[cm⁻¹,km/mol]": [[594, 187], [990, 555], [2956, 268], [2968, 418], [2976, 240]], "atoms_Å": "Ti 0.000 0.000 0.000; C 1.033 -1.072 -2.649; N 0.545 -1.244 -1.310; C 0.433 -2.626 -0.913; H 0.374 -1.557 -3.383; H 1.091 -0.012 -2.899; H 2.033 -1.510 -2.774; H 0.015 -2.719 0.095; H 1.409 -3.133 -0.916; H -0.233 -3.188 -1.583; C 2.425 -0.826 1.608; N 1.278 0.027 1.448; C 1.294 1.129 2.375; H 2.483 -1.254 2.621; H 3.365 -0.278 1.444; H 2.396 -1.655 0.899; H 2.227 1.708 2.301; H 0.469 1.819 2.180; H 1.209 0.794 3.421; C -2.729 -1.144 -0.178; N -1.784 -0.343 0.563; C -2.358 0.191 1.769; H -2.276 -1.522 -1.095; H -3.613 -0.553 -0.460; H -3.074 -2.004 0.409; H -1.621 0.762 2.339; H -2.747 -0.604 2.422; H -3.200 0.865 1.550; C 1.257 2.363 -1.054; N -0.008 1.730 -0.777; C -1.129 2.557 -1.133; H 1.374 2.584 -2.125; H 1.363 3.314 -0.512; H 2.089 1.718 -0.757; H -1.128 2.797 -2.206; H -2.065 2.050 -0.900; H -1.113 3.515 -0.591; C -0.349 -2.133 3.546; C -1.103 -3.074 2.747; N -1.696 -3.816 2.099; H 0.073 -1.365 2.889; H 0.456 -2.647 4.069; H -1.002 -1.659 4.280"}}, {"species": "Ti(NMe2)4", "name": "tetrakis(dimethylamido)titanium (TDMAT)", "formula": "C8H24N4Ti", "spin": "singlet", "starts_relaxed": {"by the learned potential": 32, "by DFT, until clearly higher": 1}, "in_PBE0-D3(BJ)": {"bonds_to_the_centre": [{"ligand": "NMe2", "count": 4, "distances_Å": {"Ti–N": 1.903}, "bond_order": 0.95, "relaxed_force_constant_N_per_m": 297, "ligand's_intrinsic_charge_e": -0.33}], "angles_degrees": {"N–Ti–N": [109, 110]}, "centre's_charge_e": {"intrinsic": 1.33, "Bader": 2.12}, "dipole_moment_D": 0.01, "highest_filled_level_eV": -5.78, "orbital_gap_eV": 5.34, "zero_point_energy_kJ_per_mol": 855.4, "entropy_at_298_K_J_per_mol_K": 607, "strongest_harmonic_infrared_bands_[cm⁻¹,km/mol]": [[601, 274], [993, 619], [1292, 217], [2964, 1028], [2997, 401]], "atoms_Å": "Ti 0.000 0.000 0.000; C -1.361 -0.550 -2.479; N -1.520 -0.034 -1.143; C -2.874 0.354 -0.856; H -2.006 -1.423 -2.659; H -1.615 0.203 -3.240; H -0.328 -0.861 -2.655; H -3.223 1.143 -1.538; H -2.958 0.728 0.165; H -3.569 -0.493 -0.962; C 0.162 -2.879 -0.083; N 0.926 -1.658 -0.118; C 2.335 -1.890 -0.283; H 0.453 -3.517 0.764; H -0.906 -2.666 0.014; H 0.300 -3.472 -0.999; H 2.879 -0.946 -0.318; H 2.549 -2.435 -1.215; H 2.746 -2.490 0.542; C 1.137 2.187 -1.745; N 1.159 1.412 -0.535; C 2.191 1.835 0.377; H 0.338 1.847 -2.404; H 2.087 2.108 -2.294; H 0.972 3.255 -1.540; H 2.161 1.245 1.298; H 3.194 1.717 -0.060; H 2.080 2.893 0.657; C -0.596 -0.659 2.886; N -0.565 0.277 1.796; C -0.994 1.596 2.184; H -0.255 -1.642 2.559; H 0.053 -0.338 3.715; H -1.610 -0.770 3.296; H -0.932 2.290 1.341; H -2.036 1.597 2.539; H -0.374 2.004 2.996"}}, {"species": "MeCN", "name": "acetonitrile", "formula": "C2H3N", "smiles": "CC#N", "spin": "singlet"}], "notes_on_the_results": {"remarks": ["In the lowest form found, NCMe is only loosely held, over 1.3 times the sum of the covalent radii from the centre."]}, "run_times": ["search over shapes, conformers and spins, with the learned potential OrbMol-v2, 3 runs (6 to 43 atoms): 12 to 892 s each on 4 vCPUs (AMD EPYC).", "PBE0-D3(BJ) relaxations and vibrations, in the DFT code, 2 runs (37 to 43 atoms): 271 to 1,353 s each on 16 vCPUs (AMD EPYC).", "single points in four functionals, with PBE0's charges and bond orders, in the DFT code, 2 runs (37 to 43 atoms): 185 to 420 s each on 16 vCPUs (AMD EPYC).", "PBE0-D3(BJ) relaxations and vibrations, in the DFT code (6 atoms): 22 s on 4 vCPUs (AMD EPYC).", "single points in four functionals, with PBE0's charges and bond orders, in the DFT code (6 atoms): 14 s on 4 vCPUs (AMD EPYC).", "CCSD(T) in a triple-zeta basis, and MP2 in a quadruple-zeta one, in the DFT code (43 atoms): 199 s on one H200.", "CCSD(T) in a triple-zeta basis, and MP2 in a quadruple-zeta one, in the DFT code (37 atoms): 105 s on one H100.", "CCSD(T) in a triple-zeta basis, and MP2 in a quadruple-zeta one, in the DFT code (6 atoms): 6 s on 4 vCPUs (AMD EPYC).", "PBE0-D3(BJ) single points of the two unrelaxed fragments, in the DFT code (37 atoms): 34 s on 16 vCPUs (AMD EPYC)."]}